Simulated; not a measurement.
{"formula": "La4FeOS6", "space_group": "Cm", "property": "refractive index and optical absorption", "method": {"name": "r²SCAN by independent particles, moved to HSE06's gap, without excitons, local fields, phonons or spin–orbit coupling", "program": "dft", "known_error": "We have no test on magnets, and in our tests on 54 other crystals with direct gaps over 1.2 eV, it missed the refractive index measured below the gap by 3% on average."}, "notes": ["HSE06 can hold up moments and open a false gap in a compound that is really a metal, as many with one d electron or a mixed valence are.", "The onsets share the error of HSE06's gap. In our tests on 44 magnetic insulators of 3d metals, HSE06 missed the measured gap, mostly an edge of absorption, by 0.7 eV on average, and was usually too wide.", "The remaining notes are on the crystal's structure and ground state.", "r²SCAN can choose the wrong magnetic order, or give one to a crystal that really has none."], "caution": "Some of these results are doubtful; see the notes after them.", "values": {"refractive_index_at_long_wavelengths": 2.46, "electronic_permittivity": 6.07, "refractive_index_at_589_nm": 2.64, "refractive_index_at_589_nm_by_polarisation": {"at 15° from a": 2.57, "along b": 2.58, "at 14° from c": 2.75}, "birefringence_at_long_wavelengths": 0.024, "birefringence_at_589_nm": 0.182, "abbe_number": null, "onset_of_direct_absorption_at_1_per_μm_eV": 2.3, "onset_above_band_gap_eV": 0.4, "onset_of_direct_absorption_at_10_per_μm_eV": 2.35, "direct_absorption_at_589_nm_per_μm": 0.028, "efficiency_of_an_ideal_solar_cell_0.5_μm_thick_by_direct_absorption_percent": 13.9}, "structure": {"cell": {"a": 16.492, "b": 9.458, "c": 7.016, "beta": 90.97}, "sites": [["La", "2a", 0, 0, 0], ["La", "2a", 0.1359, 0, 0.4695], ["La", "2a", 0.4616, 0, 0.9712], ["La", "2a", 0.6015, 0, 0.508], ["La", "4b", 0.2023, 0.2023, 0.0076], ["La", "4b", 0.3981, 0.2065, 0.5015], ["Fe", "2a", 0.794, 0, 0.2686], ["Fe", "2a", 0.799, 0, 0.9167], ["O", "2a", 0.1337, 0, 0.1265], ["O", "2a", 0.466, 0, 0.6257], ["S", "2a", 0.2701, 0, 0.7287], ["S", "2a", 0.329, 0, 0.2287], ["S", "2a", 0.6667, 0, 0.9134], ["S", "2a", 0.9238, 0, 0.3778], ["S", "4b", 0.0322, 0.298, 0.2272], ["S", "4b", 0.0666, 0.2015, 0.7233], ["S", "4b", 0.2332, 0.3055, 0.3955], ["S", "4b", 0.3675, 0.3001, 0.896]], "relaxed_in": "r²SCAN", "starting_structure": "a guess, made by putting other elements into another crystal's structure, and relaxing or resizing it with learned potentials"}, "ground_state": {"method": "r²SCAN", "program": "dft", "energy_above_hull_meV_per_atom": 26, "magnetic_order": "antiferromagnetic"}, "notes_on_the_results": {"notes": ["Every transition is moved up by 1.42 eV, which makes the least direct gap 1.95 eV, as in HSE06. The band gap in HSE06 is 1.89 eV, and without phonons nothing is absorbed between the two.", "The transition across r²SCAN's least direct gap is forbidden or nearly so: its Kane energy 2|p|²/m is under 0.01 eV. No transition at that point up to 3.0 eV higher has a mean Kane energy of 1 eV.", "Direct absorption that is under 1 per μm, but can still matter in a thick piece, begins at the least direct gap of 1.95 eV.", "Some polarisation reaches 1 per μm at 1.95 eV, but from 2.08 to 2.28 eV none does, and only at 2.36 eV do they all. The first polarisation lies along b and the last at 3° from a, 90° apart. In between, the strongest absorption falls back to 0.00 per μm, at 2.19 eV.", "Up to 9 eV, the mean ε₂, smoothed, has 5 peaks, of which the lowest in energy and the most prominent are 1.1 at 2.4 eV, 2.9 at 4.1 eV, 8.8 at 6.0 eV and 8.7 at 7.0 eV.", "Light of 589 nm lies above the direct gap, so the index there is the real part of a complex one, which we haven't tested and which can change fast with the wavelength. The mean index doesn't rise from 656 nm to 486, where it is 2.62 and 2.56, so it has no Abbe number.", "Sunlight (AM1.5G) offers 17.1 mA/cm² above the band gap of 1.89 eV, of which a film 500 nm thick on a mirror, with no reflection at its front, absorbs 9.6 by direct transitions. With only the radiative loss of a perfect absorber with that gap, a film's efficiency would be 13.9%. That is as uncertain as the absorption near the edge.", "The shift exceeds the gap that it corrects, so the strength of the absorption near the edge is uncertain. Where that absorption is strong, the index is uncertain too, even at long wavelengths. In a magnet one shift for all transitions is crude, and those within an ion's own shell, which colour many such crystals, are missing. r²SCAN misplaces the f levels of La, so the transitions from or to them are unreliable.", "A weaker band lies below the main absorption, and the onset at 1 per μm may be either's.", "The remaining notes are on the crystal's structure and ground state.", "The crystal's relaxation began in space group P3m1 with 24 atoms in the primitive cell, and didn't keep that symmetry.", "Without a U, the gap in r²SCAN of a compound with moments on an open d shell can be several times too narrow."]}, "run_times": {"this_property": ["HSE06 single point with band energies (48 atoms, 4 k-points, bands at 3 k-points, spin-polarised): 94 s on 32 vCPUs (AMD EPYC).", "r²SCAN single point with independent-particle optics (48 atoms, 48 k-points, 414 empty bands, spin-polarised): 83 min on 32 vCPUs (AMD EPYC).", "r²SCAN single point with independent-particle optics (48 atoms, 48 k-points, 1 k-point for the optics, 281 empty bands, spin-polarised): 6.1 min on 16 vCPUs (AMD EPYC).", "Together these used 47 vCPU-hours."]}}